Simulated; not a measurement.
{"formula": "Zr3Ir", "space_group": "Cmcm", "property": "electric field gradients and quadrupole couplings", "method": {"name": "r²SCAN", "program": "dft", "known_error": "These runs use's own PAW data, which differ from the ground state's."}, "notes": ["The gradients are for atoms at rest. Vzz is the tensor's principal value of largest size. A coupling is the size of eQVzz/h, for the isotope's tabulated quadrupole moment Q (Stone, IAEA, INDC(NDS)-0833, 2021). A site's number counts its element's sites in the structure's order.", "Spin–orbit coupling is left out, which can move the gradients at and beside Ir. In our tests it moved some heavy elements' by next to nothing, and Bi's in Bi₂Se₃ by over half."], "caution": "Some of these results are doubtful; see the notes after them.", "values": {"sites": {"Zr1": {"Vzz_1e21_V_per_m2": -3.48, "asymmetry": 0.61, "isotope": "91Zr", "quadrupole_coupling_size_MHz": 14.8, "highest_NQR_line_MHz": 4.18}, "Zr2": {"Vzz_1e21_V_per_m2": 4.37, "asymmetry": 0.53, "isotope": "91Zr", "quadrupole_coupling_size_MHz": 18.6, "highest_NQR_line_MHz": 5.31}, "Ir": {"Vzz_1e21_V_per_m2": 35.9, "asymmetry": 0.08, "Vzz_axis": "along a", "isotope": "191Ir", "quadrupole_coupling_size_MHz": 708, "highest_NQR_line_MHz": 355}}}, "structure": {"cell": {"a": 3.347, "b": 10.865, "c": 9.318}, "sites": [["Zr", "4c", 0, 0.0789, 0.25], ["Zr", "8f", 0, 0.3672, 0.0499], ["Ir", "4c", 0, 0.7769, 0.25]], "relaxed_in": "r²SCAN", "starting_structure": "a calculated one from the Alexandria database"}, "ground_state": {"method": "r²SCAN", "program": "dft", "energy_above_hull_meV_per_atom": 46, "magnetic_order": "none"}, "notes_on_the_results": {"notes": ["By Löwdin's projections in the DFT code, Ir's d orbitals hold 7.99 electrons, and dxy + dx²−y² − (dxz + dyz)/2 − dz² is −0.04, with z along the axis of Vzz. These counts move charge from anions to cations, so they compare only between sites with like neighbours, and to about 0.03 electron. A positive imbalance makes Vzz more positive, but uneven p orbitals, which aren't counted, often outweigh it.", "The gradient at Ir is less sure than the known error says.", "At Zr1 and Zr2, a coarser mesh of k-points may change the gradient by up to a quarter, or by 0.04 × 10²¹ V/m² where it is small.", "The remaining notes are on the crystal's structure and ground state.", "Another structure of this formula, a measured one (COD 2020030) in space group I-42m, lies 45 meV per atom below the crystal."]}, "run_times": {"this_property": ["r²SCAN single point with electric field gradients (8 atoms, 2,304 k-points): 1.9 min on 4 vCPUs (Intel Xeon).", "r²SCAN single point with electric field gradients on a coarser k-mesh as a check (8 atoms, 1,176 k-points): 66 s on 4 vCPUs (Intel Xeon).", "r²SCAN single point (8 atoms, 576 k-points): 43 s on 4 vCPUs (Intel Xeon).", "Together these used 15 vCPU-minutes."]}}